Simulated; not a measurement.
{"step": "CH2NH2* → CHNH2* + H*", "face": "η₂-CuAl(001)", "about": "Part of a network of reactions for the thermal atomic layer deposition of CuAl on itself. The slab was cut from the crystal at rev-vdW-DF2's lattice (a = 12.064, b = 4.085, c = 6.914 Å), and is 11.3 Å thick, with its lowest 70% of atoms held and Al and Cu outermost. That cell is monoclinic, with β = 124.9°. In rev-vdW-DF2 it had the lowest surface energy of 43 endings of 6 low-index faces that aren't polar, each in its smallest cell, at chemical potentials midway between those of the film's equilibria with its two neighbouring solids. In rev-vdW-DF2's tests of this slab with Cl, CO and an adatom, a finer k-mesh than the energies' moved an energy of adsorption by up to 0.02 eV (1.6%), a wider cell (where the site was the same) by 0.01 eV (1.1%), and more held layers by 0.05 eV (3.6%), where the percentages are of those energies' mean size. The film is taken to be this form of the crystal, though it may grow in another, or be amorphous.", "method": "Plane-wave PAW DFT in our DFT code. rev-vdW-DF2 made the structures and vibrations, from starts that learned potentials proposed, and r²SCAN+rVV10, optB88-vdW and RPBE are single points on those structures. optB88-vdW is close kin to rev-vdW-DF2, so their agreement shows little, and RPBE has no dispersion, so it binds large fragments too weakly. A star marks what is adsorbed. Each fragment is alone in its cell on a clean face, where a film that grows is crowded and rough. Energies are electronic, with no zero-point energy unless they say so. The slab is Al60Cu55, with its lowest 80 atoms held, in a cell of 1.23 nm² by 27.5 Å, with a dipole correction. Its k-mesh is 2×2 shifted for structures and 3×3 shifted for energies, which are extrapolated from a Gaussian smearing of 0.2 eV. Each energy had a search for lower electronic states. rev-vdW-DF2's also tested for a magnet, and the other methods have spin only where it found one. Wavenumbers are with the slab held still, so by the reduced mass the stretch of a bond to one of its atoms is too low, by up to about half where that atom is much the lighter. Reactants and products are each at their lowest found, and apart, from runs that aren't among those timed here. Atoms count as bonded within 1.22 times the sum of their covalent radii plus 0.1 Å, and hollows of different stacking aren't told apart.", "search": "The learned potential PET-MAD began 18 scans and 40 guesses with the bonds half made, and refined the lowest, which it also tried at 24 other places. Another learned potential climbed from 32 copies of the lowest tops. DFT tried 4 of the lowest paths, and a lower one may exist. Moves between sites and conformers are taken to be faster than the step. One calculator jumped between all these structures, which is the likely cause of any warning on its trajectory's energy.", "known_errors": ["Against 15 barriers of small molecules on Ru, Rh, Ir and NiAl, derived from measurements (three are those of functionals that match molecular beams, one of them RPBE), the mean absolute error was 0.41 eV (46% of the mean size) in rev-vdW-DF2, 0.50 (55%) in r²SCAN+rVV10, 0.35 (39%) in optB88-vdW and 0.16 (18%) in RPBE. On average rev-vdW-DF2 put the 7 from the gas 0.56 eV (77%) too low, the 5 splittings on the surface 0.29 eV (31%) too low and the 3 recombinations 0.28 eV (22%) too high. In rev-vdW-DF2, 29 differences between them of over 0.2 eV (0.87 on average) were 58% off, and 86% had the right sign. So rev-vdW-DF2 missed our pass mark (0.2 eV and 25%, with differences under 50% off and 85% right in sign). RPBE met it. Trends between faces are barely tested. No measured case had a halogen, a precursor or a large ligand, or was on Mo or a silicide.", "A random 162 steps were searched again on PET-MAD alone, about three times as hard and from another seed. In rev-vdW-DF2 its top was over 0.1 eV lower (about 14% of a typical barrier) in 24, and that much higher in 11. Only 10 of the lower ones were converged saddles that lead to the products, and those were at most 0.5 eV lower.", "As a test of the program alone, VASP made r²SCAN+rVV10 single points on the same structures for 1099 steps of smaller fragments without spin. Its barriers differed from our DFT code's by a mean 0.004 eV (0.6% of their mean size), and by at most 0.03."], "outcome": "The top is a saddle that was converged on DFT's forces, with a negative curvature along its mode. DFT relaxations from its two sides gave the structures before and after it. Those could stop at 0.05 eV/Å, so either may be a shelf and no true minimum.", "top_above_the_reactants_eV": {"rev-vdW-DF2": 1.73, "r²SCAN+rVV10": 1.86, "optB88-vdW": 1.7, "RPBE": 1.67, "range": "0.19 eV, 11% of their mean size (0.16 eV without RPBE)"}, "reaction_energy_eV": {"rev-vdW-DF2": 0.85, "r²SCAN+rVV10": 1.04, "optB88-vdW": 0.75, "RPBE": 0.92, "range": "0.29 eV, 33% of their mean size (0.29 eV without RPBE)", "signs": "agree"}, "rates": {"about": "By transition-state theory, at kT/h over the highest in free energy of the top and the two sides, with no tunnelling, diffusion or count of equivalent paths. Where two fragments meet, a constant is per site, and is to be multiplied by both coverages. The adsorbate's atoms vibrate harmonically on a rigid slab, with imaginary modes and those under 50 cm⁻¹ raised to that, which understates the entropy of what is loosely bound.", "°C": [200, 300, 400], "forward": {"rev-vdW-DF2_zero_point_change_to_the_top_eV": -0.19, "rev-vdW-DF2_prefactor_over_the_top_at_300_°C_per_s": "4.7e+13", "log10_rate_constant_per_s": {"rev-vdW-DF2": [-2.9, 0.1, 2.2], "r²SCAN+rVV10": [-4.3, -1.1, 1.2], "optB88-vdW": [-2.6, 0.3, 2.4], "RPBE": [-2.3, 0.6, 2.6], "range": [2.0, 1.7, 1.4], "range_without_RPBE": [1.7, 1.4, 1.2]}}, "backward": {"rev-vdW-DF2_zero_point_change_to_the_top_eV": -0.03, "rev-vdW-DF2_prefactor_over_the_top_at_300_°C_per_s": "5.8e+13", "log10_rate_constant_per_s": {"rev-vdW-DF2": [4.7, 6.3, 7.5], "r²SCAN+rVV10": [5.3, 6.8, 7.9], "optB88-vdW": [3.9, 5.7, 6.9], "RPBE": [6.0, 7.5, 8.4], "range": [2.1, 1.8, 1.5], "range_without_RPBE": [1.4, 1.1, 1.0]}}}, "in_rev-vdW-DF2": {"apart": {"CH2NH2*": "C to 1 Al; N to 1 Al", "CHNH2*": "C to 2 Al; N to 1 Al", "H*": "H to 1 Al"}, "along_the_path": {"before": {"eV_against_the_top_on_the_structures_mesh": -0.53, "parting_C1–H3_Å": 1.12, "bonded": "C to 1 Al"}, "top": {"eV_against_the_top_on_the_structures_mesh": 0.0, "parting_C1–H3_Å": 1.95, "bonded": "C to 1 Al; H to 1 Al"}, "after": {"eV_against_the_top_on_the_structures_mesh": -0.12, "parting_C1–H3_Å": 3.2, "bonded": "C to 1 Al; H to 1 Al"}}, "at_the_top": {"bonds_to_the_slab_Å": {"C1–Al(s)": [2.04], "H3–Al(s)": [1.66]}, "own_bonds_Å": {"C1–H2": 1.1, "C1–N4": 1.32, "N4–H5": 1.02, "N4–H6": 1.02}, "bader_charge_e": -0.85, "bader_charges_e": {"C1": 0.06, "H2": 0.05, "H3": -0.61, "N4": -1.14, "H5": 0.39, "H6": 0.39}, "work_function_eV": {"clean": 4.09, "with_it": 3.39}, "largest_move_of_a_slab_atom_Å": 0.42, "wavenumbers_cm-1": "394i 65 125 240 269 428 484 619 629 965 1045 1303 1352 1533 1599 3018 3315 3471", "structure_Å": "C1 0.00 0.00 2.05; H2 -0.88 -0.48 2.50; H3 0.44 -1.86 1.65; N4 0.90 0.40 2.94; H5 0.88 0.12 3.92; H6 1.74 0.88 2.61; Al(s) 0.07 0.74 0.15; Al(s) 0.31 -2.74 0.24"}}, "run_times": ["a search for a fragment's poses with the learned potential PET-MAD (121 atoms): 339 s on 16 vCPUs (Intel Xeon).", "a search for a step's saddles with the learned potential PET-MAD (121 atoms): 1,957 s on 16 vCPUs (Intel Xeon).", "rev-vdW-DF2 search for a saddle and its ends in our DFT code, with the learned potential PET-MAD choosing the steps, 2 runs (121 atoms): 652 to 1,675 s each on 16 vCPUs (Intel Xeon).", "rev-vdW-DF2 relaxation of a slab in our DFT code (115 atoms): 109 s on 16 vCPUs (Intel Xeon).", "rev-vdW-DF2 single point on a slab in our DFT code, with a search for lower electronic states, 3 runs (115 to 121 atoms): 61 to 696 s each on 16 vCPUs (AMD EPYC, Intel Xeon).", "r²SCAN+rVV10 single point on a slab in our DFT code, with a search for lower electronic states, 2 runs (115 to 121 atoms): 171 to 682 s each on 16 vCPUs (AMD EPYC, Intel Xeon).", "optB88-vdW single point on a slab in our DFT code, with a search for lower electronic states, 2 runs (115 to 121 atoms): 138 to 266 s each on 16 vCPUs (Intel Xeon).", "RPBE single point on a slab in our DFT code, with a search for lower electronic states, 2 runs (115 to 121 atoms): 43 to 65 s each on 16 vCPUs (AMD EPYC).", "searches for saddles and their ends with a learned potential, and not DFT (121 atoms): 26 s on one shared H100.", "rev-vdW-DF2 force constants of an adsorbate by finite differences in our DFT code (121 atoms): 1,242 s on 16 vCPUs (Intel Xeon)."]}